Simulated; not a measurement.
{"formula": "CuInCrTe3", "space_group": "P2_1/m", "property": "Bader charges", "method": {"name": "r²SCAN+rVV10, with Bader's analysis of the density", "program": "our DFT code", "known_error": "In our tests on over 100 crystals, our DFT code's and VASP's mean charges of an element differed by 0.01 e in the median, and by about 0.3 e at most, in perchlorates, where our DFT code's match a calculation with all the electrons."}, "notes": ["Sites are numbered by element in the order of the structure's list, and are given only where an element's atoms differ by 0.05 e or more.", "A Bader charge is not an oxidation state: in a salt it's usually smaller, and in an alloy it also counts how the atoms share the space.", "Our own script averages the atoms' charges, and gives any maximum of the density on a bond between two like atoms of a non-metal or metalloid to those atoms.", "Electrons between the atoms, as in an electride, count as an atom's unless the density has a maximum there.", "The values leave out spin–orbit coupling.", "The remaining notes are on the crystal's structure and ground state.", "r²SCAN+rVV10 can give a metal moments that are too large, or that the real one lacks, and can choose the wrong order."], "caution": "The crystal's structure or ground state is in some doubt; see the notes after the results.", "values": {"mean_charges_e": {"Cu": 0.18, "In": 0.66, "Cr": 0.99, "Te": -0.61}, "charges_of_unlike_sites_e": {"Te1": -0.67, "Te2": -0.64, "Te3": -0.52}, "mean_basin_volumes_Å3": {"Cu": 13.9, "In": 24.5, "Cr": 12.4, "Te": 33.7}}, "structure": {"cell": {"a": 8.3, "b": 4.013, "c": 9.525, "beta": 106.71}, "sites": [["Cu", "2e", 0.0732, 0.25, 0.0781], ["In", "2e", 0.2057, 0.25, 0.7507], ["Cr", "2e", 0.6781, 0.25, 0.6586], ["Te", "2e", 0.1009, 0.25, 0.3609], ["Te", "2e", 0.5542, 0.25, 0.359], ["Te", "2e", 0.7454, 0.25, 0.9621]], "relaxed_in": "r²SCAN+rVV10", "starting_structure": "a calculated one from the Alexandria database"}, "ground_state": {"method": "r²SCAN+rVV10", "program": "our DFT code", "energy_above_hull_meV_per_atom": 93, "magnetic_order": "antiferromagnetic"}, "notes_on_the_results": {"notes": ["The remaining notes are on the crystal's structure and ground state.", "The crystal's relaxation moved far from the starting structure."]}, "run_times": {"this_property": ["Our DFT code, r²SCAN+rVV10 single point with Bader charges (24 atoms, 144 k-points, spin-polarised): 1.9 min on 16 vCPUs (Intel Xeon)."]}}